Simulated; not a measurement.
{"formula": "AgIn2SbTe2", "space_group": "I-4m2", "property": "band gap under pressure", "method": {"name": "r²SCAN+rVV10, from cells of slightly less and more volume with the shape and atoms relaxed, at 0 K", "program": "dft", "known_error": "In our tests of r²SCAN on nine mostly stiff crystals without moments, the gap's dE/d ln V was on average 1.0 eV from the measured one and its dE/dP 7 meV per GPa, though a soft crystal's error per GPa can be many times that."}, "notes": ["The remaining notes are on the crystal's structure and ground state.", "r²SCAN+rVV10 puts Cu's and Ag's filled d levels too high, so such a compound's gap is typically 0.6 to 1.1 eV too narrow, and can close.", "With spin–orbit coupling a gap in r²SCAN+rVV10 is usually too narrow, so it needn't be nearer the real one than the gap without."], "caution": "Some of these results are doubtful; see the notes after them.", "structure": {"cell": {"a": 4.563, "c": 19.538}, "sites": [["Ag", "2a", 0, 0, 0], ["In", "4e", 0, 0, 0.3338], ["Sb", "2c", 0, 0.5, 0.25], ["Te", "4f", 0, 0.5, 0.5804]], "relaxed_in": "r²SCAN+rVV10", "starting_structure": "a calculated one, made by putting other elements into a structure from the Materials Project or the Crystallography Open Database and relaxing it with the learned potential PET-OMat"}, "values": {"gap_slope_with_pressure_meV_per_GPa": 65.1, "gap_slope_with_log_volume_eV": -2.91, "least_direct_gap_slope_with_log_volume_eV": -2.91, "hydrostatic_bulk_modulus_GPa": 44.7}, "ground_state": {"method": "r²SCAN+rVV10", "program": "dft", "energy_above_hull_meV_per_atom": 17, "band_gap_eV": 0.11, "band_gap_with_spin_orbit_eV": 0.0, "magnetic_order": "none"}, "notes_on_the_results": {"notes": ["With 1% less and more volume (steps of 0.01 in ln V), and the shape and atoms relaxed, the pressure changes by +0.46 and −0.44 GPa, which is a bulk modulus of 44.7 GPa. Each 1% of volume changes a by 0.33% and c by 0.33%.", "The r²SCAN+rVV10 gap changes by +29 meV when squeezed and by −30 meV when stretched, so dE/d ln V is −2.91 eV and dE/dP is 65.1 meV per GPa.", "The gap stays direct, so the least direct gap has nearly the same slope.", "Spin–orbit coupling closes the gap in r²SCAN+rVV10, so these values, which leave it out, may be far off."]}, "run_times": {"this_property": ["r²SCAN+rVV10 relaxation in a fixed cell, 5 runs (6 atoms, 243 k-points): from 8 s (1 step) to 45 s (5 steps) on 16 vCPUs, summing to 1.7 min.", "r²SCAN+rVV10 single point with band energies, 2 runs (6 atoms, bands at 65 k-points): 20 s (147 k-points) and 20 s (100 k-points) on 4 vCPUs (AMD EPYC).", "r²SCAN+rVV10 single point with band energies (6 atoms, 243 k-points, bands at 127 k-points): 10 s on 16 vCPUs (AMD EPYC).", "Together these used 32 vCPU-minutes."]}}